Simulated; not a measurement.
{"material": "amorphous SiO₂/largely crystalline HfO₂ with an oxide layer of 75% Sn and 25% Tc", "family": "dipole layers between amorphous silica and largely crystalline hafnia", "design": {"dopant": "Tc", "codopant": "Sn", "share": 75}, "added_cations_1e14_per_cm2": {"Sn": 5.44, "Tc": 1.81}, "method": "Learned potentials made this structure. NEP89 quenched the two films, and PET-MAD relaxed them, and then, with every mass set to 25 u, melted the middle of the stack at 5000 K, held it at 3200 K for 4.5 ps, cooled it to 1400 K in 9 ps and then to 100 K, and relaxed it. r²SCAN at 500 eV (PAW, Γ point, dipole correction) then relaxed it for up to 12 steps, towards 0.12 eV/Å. Atoms tagged 0 stayed where the potentials put them, and those tagged 2 moved as one body. The undoped stacks' and crystalline oxides' values were calculated beforehand in the DFT code, with the same PAW files. A threshold shift is the vacuum step of a blank, which is the same stack with a layer of HfO₂, less this stack's. In trials with Tc alone, no chain of bonds joined the silica to the hafnia in 8 of 11 cells. The shift of such a cell is that of two separate faces with the oxide between them, and not of a bonded gate stack.", "check_against_measurements": "This method missed its check: for six elements, differences between mean shifts were 0.32 V off, where 0.25 was allowed and predicting no change gives 0.44. That supports a large change's direction, and not its size. The other quantities are unchecked. No measured shift was compared for Sn. No measured shift was compared for Tc.", "limits": "There is no silicon channel, gate metal or fixed charge, and the layer was put at the interface by hand. The potentials have no explicit long-range electrostatics. PET-MAD's energies favour large dipoles more than r²SCAN's do, so it probably exaggerates differences between layers. The slab's free faces can set its gap. The melt's height is fixed by an assumed volume for each oxide, which the added thickness mostly repeats.", "note": "This is one small glass. Its step scatters from glass to glass by 0.6 to 1.2 V, depending on the layer, so only the mean of many is a prediction. A state's shares are as the DFT code divides it among the atoms, and another division would give other shares.", "zero_of_the_shifts": "The blank only adds HfO₂ to HfO₂, which should shift nothing, yet its vacuum step lies 0.26 ± 0.05 V from that of the stack with no layer, for an unknown cause. So the zero of these shifts is unsure by about that much, and those from the blank were mostly more negative than the measured ones.", "threshold_shift_of_all_cells_V": {"mean": 0.016, "standard_error": 0.079, "cells": 110, "mean_from_the_stack_with_no_layer": 0.303}, "r2SCAN": {"vacuum_step_hafnia_less_silica_eV": -1.256, "slab_gap_eV": 1.124, "highest_filled_state_shares": {"Si": 0.0, "O": 0.95, "Hf": 0.05, "Tc": 0.0, "Sn": 0.0}, "lowest_empty_state_shares": {"Si": 0.0, "O": 0.49, "Hf": 0.01, "Tc": 0.47, "Sn": 0.02}, "threshold_shift_V": -0.661, "largest_force_left_eV_per_angstrom": 0.825, "dopants": {"Sn": {"effective_coordination_number": 4.35, "oxygen_bond_angstrom": 1.98, "share_of_its_oxygens_on_Si": 0.48, "share_of_its_oxygens_on_Hf": 0.44}, "Tc": {"effective_coordination_number": 3.91, "oxygen_bond_angstrom": 1.739, "share_of_its_oxygens_on_Si": 0.0, "share_of_its_oxygens_on_Hf": 0.33}}, "Si_O_Si_bridges": 42, "oxygens_on_one_Si": 12, "O_O_bonds": 0}, "structure_from_the_learned_potentials": {"cell_angstrom": [10.5, 10.5, 30.0], "elements": "Si Si O O Si O Si O O O O O Si O O O Si O O O O Si O O Si O O O O O Si O O O O O O Si O O Si O O O Si O O O O O O Si O Si O O O Si O Si Si O Si Si Si Si Si O Si O Si O O O O Hf O Hf O O Hf O O Hf Hf Hf O Hf Hf O Hf O O O O O O O O Hf Hf O O O Hf Hf O Hf O O O O O Hf O O Hf Hf O O O Hf O O O O O Hf O O O Hf Hf O O O O Hf Hf Hf O O O O Tc Sn O O O O O Sn O Sn O O O O O Sn Tc Sn O O Sn O O O O O O", "tags": "111011001010100101001111001110011000111011100111001000000111101000000110222122221111121121111222212122212212221121122211112111211122212211212121111111111111111111111111111", "positions_angstrom": [[0.044, 7.696, 11.079], [9.828, 3.82, 11.648], [9.313, 7.58, 10.05], [8.092, 8.083, 7.73], [0.128, 2.433, 9.016], [9.485, 6.078, 15.259], [3.524, 4.917, 7.755], [3.116, 3.634, 6.811], [2.514, 0.396, 10.506], [4.098, 6.416, 5.264], [5.178, 7.016, 13.242], [0.769, 2.7, 5.834], [0.911, 0.238, 10.752], [2.774, 8.664, 6.234], [2.64, 6.227, 7.396], [7.569, 1.494, 9.752], [5.498, 5.743, 5.896], [0.155, 3.395, 10.31], [1.29, 6.825, 5.308], [4.812, 10.078, 5.828], [1.256, 6.721, 10.538], [3.856, 6.149, 12.926], [7.172, 3.947, 20.979], [3.831, 4.756, 13.695], [6.309, 0.128, 6.022], [5.06, 5.32, 7.402], [10.195, 7.374, 12.618], [3.858, 5.98, 11.259], [3.61, 4.368, 9.265], [6.863, 2.955, 7.465], [2.055, 2.389, 6.791], [5.143, 2.181, 9.151], [0.617, 9.172, 10.864], [10.346, 6.828, 7.649], [1.585, 2.335, 8.349], [8.13, 5.674, 8.743], [0.476, 0.867, 12.173], [8.352, 7.296, 15.282], [9.052, 8.701, 15.5], [6.619, 6.899, 5.84], [9.471, 1.072, 12.754], [10.463, 0.905, 9.592], [0.298, 4.473, 12.76], [3.594, 10.123, 8.263], [2.75, 7.057, 6.003], [8.698, 4.828, 11.133], [6.244, 4.383, 10.03], [5.165, 10.17, 10.531], [6.418, 1.572, 5.263], [9.166, 7.465, 5.408], [4.456, 3.124, 11.479], [3.431, 10.082, 6.656], [10.021, 4.987, 5.897], [7.791, 7.989, 6.122], [2.642, 0.963, 6.292], [6.151, 4.342, 5.288], [6.517, 0.387, 7.607], [2.725, 7.123, 11.06], [7.235, 3.82, 16.411], [3.682, 9.942, 9.884], [4.833, 3.565, 9.987], [9.66, 3.036, 7.818], [7.477, 5.391, 10.254], [9.029, 7.041, 8.569], [10.364, 6.546, 6.038], [6.956, 3.012, 5.832], [6.589, 1.735, 8.492], [8.534, 3.008, 5.435], [9.867, 3.431, 6.243], [9.005, 2.552, 12.263], [6.652, 6.423, 12.854], [7.341, 9.453, 5.569], [6.005, 7.419, 24.731], [8.397, 9.168, 22.724], [3.198, 0.418, 24.679], [3.23, 2.248, 20.388], [5.676, 2.169, 22.92], [9.814, 0.415, 23.209], [6.004, 0.419, 24.732], [3.148, 9.17, 22.722], [5.885, 7.015, 18.191], [4.916, 0.607, 16.267], [2.09, 5.154, 18.634], [0.454, 3.808, 19.3], [6.343, 2.208, 16.989], [7.149, 9.168, 24.309], [1.966, 3.948, 20.776], [8.086, 2.044, 20.592], [4.563, 7.419, 23.205], [1.541, 1.967, 19.332], [0.302, 7.723, 19.309], [9.545, 1.012, 14.336], [4.387, 2.735, 18.793], [5.676, 5.668, 22.919], [3.147, 2.17, 22.722], [0.756, 0.415, 24.735], [3.147, 5.672, 22.722], [8.386, 10.487, 12.137], [8.446, 3.92, 24.683], [8.338, 5.731, 20.544], [1.901, 5.666, 24.31], [6.005, 3.92, 24.733], [0.426, 9.167, 22.922], [9.676, 5.97, 18.98], [7.15, 5.668, 24.31], [1.9, 2.166, 24.309], [6.943, 6.612, 11.246], [7.15, 2.168, 24.31], [0.755, 3.917, 24.737], [3.196, 3.918, 24.678], [4.729, 5.733, 19.311], [4.27, 7.402, 21.205], [8.397, 2.17, 22.725], [5.747, 4.007, 19.575], [4.43, 3.871, 21.123], [3.197, 7.419, 24.681], [9.813, 7.416, 23.21], [4.564, 3.92, 23.205], [9.49, 7.442, 21.108], [9.714, 4.162, 20.947], [9.375, 9.213, 19.05], [3.087, 5.65, 20.553], [0.425, 5.666, 22.923], [3.941, 0.396, 21.031], [9.515, 2.21, 19.216], [10.276, 4.021, 17.376], [0.424, 2.167, 22.925], [3.19, 9.008, 20.621], [6.921, 2.457, 18.866], [7.063, 7.567, 19.965], [0.757, 7.416, 24.734], [1.902, 9.165, 24.309], [9.813, 3.916, 23.21], [3.192, 9.041, 16.23], [8.446, 7.419, 24.684], [8.446, 0.417, 24.682], [3.561, 0.286, 18.387], [8.099, 9.192, 20.628], [4.564, 0.42, 23.207], [0.125, 0.492, 19.164], [5.675, 9.169, 22.919], [9.582, 0.418, 21.079], [8.397, 5.671, 22.725], [1.924, 5.893, 15.169], [5.193, 0.545, 14.414], [8.637, 5.031, 17.154], [7.607, 0.86, 16.58], [1.828, 7.222, 20.532], [0.181, 0.342, 17.204], [7.187, 5.316, 18.716], [5.985, 1.501, 12.858], [5.297, 3.501, 13.221], [5.31, 2.442, 14.931], [2.482, 6.259, 17.01], [4.423, 6.543, 16.856], [5.961, 8.978, 17.309], [1.423, 9.578, 19.826], [7.04, 0.336, 20.542], [6.73, 4.827, 13.184], [9.254, 0.06, 15.982], [4.255, 9.585, 17.406], [0.509, 6.075, 13.875], [3.31, 8.403, 10.298], [6.367, 9.848, 14.304], [6.739, 0.558, 11.26], [4.171, 8.374, 18.851], [1.198, 7.621, 17.583], [3.74, 0.068, 13.758], [7.605, 7.245, 13.858], [2.503, 7.128, 12.797], [7.542, 6.768, 16.633]]}, "structure_after_r2SCAN": {"cell_angstrom": [10.5, 10.5, 30.0], "elements": "Si Si O O Si O Si O O O O O Si O O O Si O O O O Si O O Si O O O O O Si O O O O O O Si O O Si O O O Si O O O O O O Si O Si O O O Si O Si Si O Si Si Si Si Si O Si O Si O O O O Hf O Hf O O Hf O O Hf Hf Hf O Hf Hf O Hf O O O O O O O O Hf Hf O O O Hf Hf O Hf O O O O O Hf O O Hf Hf O O O Hf O O O O O Hf O O O Hf Hf O O O O Hf Hf Hf O O O O Tc Sn O O O O O Sn O Sn O O O O O Sn Tc Sn O O Sn O O O O O O", "tags": "111011001010100101001111001110011000111011100111001000000111101000000110222122221111121121111222212122212212221121122211112111211122212211212121111111111111111111111111111", "positions_angstrom": [[0.03, 7.716, 11.058], [9.764, 3.798, 11.596], [9.3, 7.616, 10.034], [8.092, 8.083, 7.73], [0.123, 2.419, 9.0], [9.245, 5.999, 15.149], [3.524, 4.917, 7.755], [3.116, 3.634, 6.811], [2.547, 0.384, 10.495], [4.098, 6.416, 5.264], [5.119, 7.085, 13.186], [0.769, 2.7, 5.834], [0.95, 0.244, 10.729], [2.774, 8.664, 6.234], [2.64, 6.227, 7.396], [7.555, 1.481, 9.757], [5.498, 5.743, 5.896], [0.11, 3.397, 10.278], [1.29, 6.825, 5.308], [4.812, 10.078, 5.828], [1.228, 6.735, 10.513], [3.771, 6.244, 12.91], [6.609, 3.924, 20.736], [3.739, 4.876, 13.726], [6.309, 0.128, 6.022], [5.06, 5.32, 7.402], [10.132, 7.37, 12.581], [3.796, 5.987, 11.258], [3.589, 4.371, 9.256], [6.863, 2.955, 7.465], [2.055, 2.389, 6.791], [5.127, 2.168, 9.141], [0.627, 9.186, 10.899], [10.346, 6.828, 7.649], [1.585, 2.335, 8.349], [8.13, 5.674, 8.743], [0.538, 0.926, 12.133], [8.179, 7.265, 15.15], [8.938, 8.624, 15.418], [6.619, 6.899, 5.84], [9.516, 1.067, 12.674], [10.48, 0.887, 9.572], [0.241, 4.418, 12.722], [3.594, 10.123, 8.263], [2.75, 7.057, 6.003], [8.642, 4.841, 11.14], [6.217, 4.337, 10.03], [5.189, 10.158, 10.504], [6.418, 1.572, 5.263], [9.166, 7.465, 5.408], [4.313, 3.163, 11.459], [3.431, 10.082, 6.656], [10.021, 4.987, 5.897], [7.791, 7.989, 6.122], [2.642, 0.963, 6.292], [6.151, 4.342, 5.288], [6.517, 0.387, 7.607], [2.696, 7.157, 11.028], [7.164, 3.679, 16.08], [3.711, 9.931, 9.868], [4.79, 3.541, 9.976], [9.66, 3.036, 7.818], [7.432, 5.37, 10.217], [9.029, 7.041, 8.569], [10.364, 6.546, 6.038], [6.956, 3.012, 5.832], [6.589, 1.735, 8.492], [8.534, 3.008, 5.435], [9.867, 3.431, 6.243], [8.97, 2.52, 12.205], [6.554, 6.469, 12.736], [7.341, 9.453, 5.569], [5.446, 7.481, 24.583], [7.839, 9.23, 22.576], [2.639, 0.48, 24.53], [2.636, 2.356, 20.359], [5.117, 2.23, 22.772], [9.256, 0.477, 23.061], [5.446, 0.481, 24.583], [2.589, 9.231, 22.573], [5.634, 6.888, 17.968], [5.171, 0.157, 15.687], [1.696, 5.28, 18.547], [-0.045, 3.873, 19.237], [6.272, 2.068, 16.63], [6.59, 9.23, 24.16], [1.422, 4.086, 20.667], [7.509, 2.046, 20.434], [4.004, 7.48, 23.056], [0.954, 2.0, 19.343], [-0.227, 7.766, 19.198], [9.575, 1.0, 14.261], [3.649, 2.828, 18.773], [5.117, 5.73, 22.771], [2.588, 2.231, 22.574], [0.197, 0.477, 24.586], [2.588, 5.734, 22.574], [8.5, 10.446, 12.03], [7.887, 3.981, 24.535], [7.802, 5.707, 20.4], [1.342, 5.727, 24.161], [5.446, 3.981, 24.585], [-0.133, 9.229, 22.773], [9.214, 5.915, 18.871], [6.591, 5.73, 24.161], [1.342, 2.228, 24.161], [6.859, 6.622, 11.136], [6.591, 2.229, 24.161], [0.196, 3.978, 24.589], [2.637, 3.98, 24.529], [4.367, 5.796, 19.131], [3.753, 7.517, 20.991], [7.838, 2.231, 22.577], [5.168, 3.955, 19.324], [3.916, 3.983, 20.982], [2.638, 7.481, 24.532], [9.254, 7.478, 23.061], [4.005, 3.981, 23.057], [8.94, 7.48, 20.94], [9.16, 4.176, 20.849], [8.828, 9.259, 18.873], [2.65, 5.74, 20.392], [-0.134, 5.728, 22.774], [3.339, 0.44, 20.801], [8.925, 2.288, 19.045], [10.03, 4.034, 17.256], [-0.134, 2.228, 22.776], [2.538, 9.08, 20.547], [6.267, 2.383, 18.541], [6.62, 7.488, 19.744], [0.198, 7.478, 24.586], [1.343, 9.227, 24.16], [9.254, 3.978, 23.062], [2.99, 9.128, 15.776], [7.887, 7.48, 24.536], [7.888, 0.479, 24.534], [3.556, 0.542, 17.672], [7.562, 9.215, 20.459], [4.006, 0.482, 23.058], [-0.428, 0.564, 19.05], [5.116, 9.231, 22.77], [8.983, 0.466, 20.925], [7.838, 5.732, 22.576], [1.696, 5.952, 15.096], [5.076, 0.527, 13.974], [8.356, 4.964, 16.992], [7.633, 0.752, 16.484], [1.281, 7.258, 20.424], [0.083, 0.295, 17.171], [6.781, 5.169, 18.425], [6.101, 1.712, 12.737], [5.16, 3.605, 13.165], [5.025, 2.401, 14.784], [2.046, 6.398, 16.949], [3.996, 6.772, 16.785], [5.508, 8.913, 17.467], [0.761, 9.626, 19.814], [6.473, 0.34, 20.366], [6.624, 4.887, 13.112], [9.279, -0.033, 15.842], [3.804, 9.434, 17.228], [0.286, 6.01, 13.818], [3.317, 8.387, 10.223], [6.039, 9.814, 13.189], [6.787, 0.479, 11.269], [3.023, 8.585, 18.548], [0.636, 7.653, 17.436], [3.532, 0.342, 13.4], [7.544, 7.311, 13.686], [2.486, 7.278, 12.736], [7.268, 6.736, 16.431]]}, "run_times": ["melt and quench of 2 cells with the learned potential PET-MAD, 64 runs (171 atoms): 4,347 to 7,940 s each on 4 vCPUs (AMD EPYC).", "r²SCAN relaxation, 126 runs (171 atoms): 133 to 1,594 s each on 16 vCPUs (AMD EPYC, Intel Xeon).", "HSE06 single point, 4 runs (171 atoms): 742 to 1,314 s each on 16 vCPUs (AMD EPYC)."]}